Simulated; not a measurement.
{"formula": "CeSi2P6", "space_group": "Cmc2_1", "property": "surface energy and band edges", "of": {"face": "(0 1 0)", "termination": "3 P, with CeP3 at 0.35 Å beneath it as cut"}, "method": {"name": "r²SCAN on a slab", "program": "dft"}, "notes": ["The cut breaks 7.6 Ce–P (3.10 to 3.18 Å) and 3.8 P–P (2.22 Å) bonds per nm², for the two new faces together.", "The slab is bare and stoichiometric. A learned potential (PET-OMat) chose its cut and starting positions, from which r²SCAN relaxed it.", "The remaining notes are on the crystal's structure and ground state.", "r²SCAN leaves the 4f electron of trivalent Ce at the Fermi level, which can make an insulator a metal. A partly filled 4f shell has several states in r²SCAN, and a calculation can end in one that is up to 0.1 eV per atom above the lowest.", "In our tests on intermetallic compounds and pnictides of trivalent Ce, HSE06 narrowed the gap in over a third, and widened it in most others. So the gap in r²SCAN can be too wide as well as too narrow.", "r²SCAN can choose the wrong magnetic order, or give one to a crystal that really has none."], "caution": "Some of these results are doubtful; see the notes after them.", "structure": {"cell": {"a": 10.159, "b": 28.215, "c": 10.396}, "sites": [["Ce", "4a", 0, 0.041, 0], ["Ce", "4a", 0, 0.2342, 0.4614], ["Ce", "4a", 0, 0.3098, 0.9803], ["Ce", "4a", 0, 0.4191, 0.5747], ["Si", "8b", 0.1605, 0.0807, 0.3982], ["Si", "8b", 0.1705, 0.4338, 0.2171], ["Si", "8b", 0.171, 0.1783, 0.191], ["Si", "8b", 0.1771, 0.1649, 0.857], ["P", "4a", 0, 0.0427, 0.2966], ["P", "4a", 0, 0.0773, 0.7201], ["P", "4a", 0, 0.1558, 0.7226], ["P", "4a", 0, 0.2271, 0.1747], ["P", "4a", 0, 0.3186, 0.7003], ["P", "4a", 0, 0.3454, 0.3685], ["P", "4a", 0, 0.4249, 0.9371], ["P", "4a", 0, 0.4689, 0.1131], ["P", "8b", 0.1532, 0.0472, 0.5971], ["P", "8b", 0.1547, 0.3544, 0.2224], ["P", "8b", 0.1598, 0.4576, 0.8228], ["P", "8b", 0.1641, 0.2674, 0.6895], ["P", "8b", 0.1996, 0.4709, 0.4034], ["P", "8b", 0.2022, 0.1565, 0.3985], ["P", "8b", 0.2045, 0.1225, 0.0391], ["P", "8b", 0.2065, 0.242, 0.8866]], "relaxed_in": "r²SCAN", "starting_structure": "a calculated one from the Open Quantum Materials Database", "slab": {"atoms": 72, "thickness_A": 14.1, "surface_cell": {"a": 10.16, "b": 10.4, "gamma": 90.0}}}, "values": {"surface_energy_J_per_m2": null, "ionisation_energy_eV": null, "electron_affinity_eV": null}, "ground_state": {"method": "r²SCAN", "program": "dft", "energy_above_hull_meV_per_atom": 0, "magnetic_order": "ferromagnetic", "kind_of_order_is_decided_in_this_method": false}, "notes_on_the_results": {"notes": ["Those differ slightly, which adds to the error of any difference between the runs, and can by itself fail a check.", "The slab, or the cell that it's set against, may not have kept the crystal's state of spins and orbitals. More than 3.5 Å below the face, neighbouring atoms move 0.5 Å against each other as the slab relaxes, so it may no longer be a piece of this crystal. So its figures are unreliable, and none is given as a value.", "The remaining notes are on the crystal's structure and ground state.", "The magnetic order is undecided, since the lowest states are too close to rank with confidence."], "on_the_method": {"known_error": "None applies, since it gives no value."}}, "run_times": {"this_property": ["The learned potential PET-OMat, first guess at the structure, which DFT may not use (72 atoms): 16 s on 4 vCPUs (AMD EPYC).", "The learned potential PET-OMat, screening and relaxations of candidate slabs, 5 runs: from 12 s (at most 96 atoms) to 7.2 min (at most 200 atoms, 6 faces) on 16 vCPUs (AMD EPYC), summing to 14 min.", "r²SCAN relaxation in a fixed cell, with its SCF unconverged (72 atoms, 9 k-points, spin-polarised, cell with vacuum): 19 min on 16 vCPUs (Intel Xeon).", "r²SCAN relaxation in a fixed cell, with its SCF unconverged, 2 runs (216 atoms, 6 k-points, spin-polarised, cell with vacuum): 3.8 to 11 h each on 32 vCPUs.", "r²SCAN relaxation in a fixed cell (72 atoms, 9 k-points, spin-polarised, cell with vacuum, 10 steps): 2.4 h on 32 vCPUs (Intel Xeon).", "r²SCAN single point, 5 runs (spin-polarised): from 48 min (72 atoms, 9 k-points, cell with vacuum) to 7.3 h (144 atoms, 9 k-points, cell with vacuum) on 32 vCPUs (Intel Xeon), summing to 15 h.", "r²SCAN single point (72 atoms, 3×3×3 k-mesh, spin-polarised): 41 min on 16 vCPUs (Intel Xeon).", "r²SCAN single point, with its SCF unconverged, 6 runs (spin-polarised): from 78 min (144 atoms, 9 k-points, cell with vacuum) to 5.0 h (144 atoms, 36 k-points, cell with vacuum) on 32 vCPUs (Intel Xeon), summing to 16 h.", "r²SCAN single point, with its SCF unconverged, 2 runs (72 atoms, spin-polarised): 42 min (36 k-points) and 42 min (24 k-points) on 16 vCPUs (Intel Xeon).", "r²SCAN single point, out of memory, 3 runs (spin-polarised): from 3 s (144 atoms, 36 k-points, cell with vacuum) to 4 s (72 atoms, 168 k-points) on 32 vCPUs (Intel Xeon), summing to 10 s.", "r²SCAN single point, out of memory (216 atoms, 24 k-points, spin-polarised, cell with vacuum): 26 s on 16 vCPUs (Intel Xeon).", "r²SCAN single point, 5 runs (spin-polarised, cell with vacuum): from 36 min (144 atoms, 24 k-points) to 3.7 h (216 atoms, 24 k-points) on 32 vCPUs (Intel Xeon), summing to 7.9 h.", "r²SCAN single point (144 atoms, 6 k-points, spin-polarised, cell with vacuum): 33 min on 16 vCPUs (Intel Xeon).", "r²SCAN relaxation in a fixed cell (144 atoms, 6 k-points, spin-polarised, cell with vacuum, 17 steps): 89 min on 16 vCPUs (Intel Xeon).", "r²SCAN relaxation in a fixed cell, 3 runs (spin-polarised, cell with vacuum): from 16 min (144 atoms, 6 k-points, 8 steps) to 84 min (216 atoms, 12 k-points, 9 steps) on 32 vCPUs (Intel Xeon), summing to 2.0 h.", "r²SCAN relaxation in a fixed cell, out of memory (216 atoms, 6 k-points, spin-polarised, cell with vacuum): 7 s on 32 vCPUs (Intel Xeon).", "r²SCAN single point with band energies, 2 runs (72 atoms, bands at 1 k-point, spin-polarised): 37 min (6 k-points) and 38 min (15 k-points) on 16 vCPUs (Intel Xeon).", "HSE06 single point with band energies, with its SCF unconverged (72 atoms, 6 k-points, bands at 2 k-points, spin-polarised): 7.2 min on 32 vCPUs (AMD EPYC).", "HSE06 single point with band energies, 2 runs (72 atoms, 6 k-points, bands at 2 k-points, spin-polarised): 98 min to 2.4 h each on 32 vCPUs (AMD EPYC).", "PBEsol+U single point, 2 runs (72 atoms, 4 k-points, spin-polarised): 48 s to 9.6 min each on 16 vCPUs (AMD EPYC).", "PBEsol+U search for the lowest filling of the orbitals (72 atoms, 4 k-points, spin-polarised, light settings): 4.5 min on 16 vCPUs (AMD EPYC).", "Together these used 2064 vCPU-hours.", "These runs were for 5 cuts of its faces together."]}}